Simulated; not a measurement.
{"series": "X–H → bare X + H in a nearby bond, in a cell of charge −1 (X is the site's own atom), at the dangling bond that H109 leaves in a stack of SiO₂ on Si(001) (model 3), and in stacks of the same bonding, by the channel's share of Ge", "what_changes": "the channel's share of Ge", "about": "These values are gathered from the members' own records, and the series may have further members that aren't given here. A pair of members is compared in the methods that have both. The methods disagree on it if two put it in opposite orders, each by more than any stated margin, and it's otherwise too close to tell if one is within that margin. Signs are counted likewise. A percentage is null where the mean size is within the margin. Agreement between methods doesn't show that they're right.", "quantities": [{"quantity": "the reverse barrier, in eV", "methods_and_checks": [{"for": ["0%: a dangling bond on Si, backed by three Si (a model of the Pb1 centre), with Si"], "about": "Plane-wave PAW DFT, with waves that fade out about a cutoff of 510 eV and end at 561, the one k-point (¼, ¼, ¼) and 0.01 eV of Gaussian smearing. A learned potential proposed each route, and r²SCAN and HSE06 each relaxed its ends and its elastic band, unless a member's note says otherwise. The other hybrids are single points on HSE06's path, and the other functionals on r²SCAN's. Each member has its own lowest route, so the partner atoms can differ, as well as what the series changes. A route has a start and an end. Each is this route's own local minimum, with the reactants or the products side by side, and their lowest form can lie well under it. Against 10 measured activation energies of H₂'s reaction with dangling bonds and of the H's loss, with zero-point terms, HSE06 was 0.35 eV off on average (16% of their size). That missed our marks, but beat predicting no change between like cases. The others' mean misses were: HISS 0.36 eV (17%), r²SCAN 0.39 eV (18%). At the Si and Ge of a channel, its barriers counted from H₂ in the gas were on average 0.33 eV too low (21%), and its energies to free an H atom 0.48 eV too high (18%). Some of the measured barriers count from H₂ dissolved in the oxide, which could move that first error by 0.1 eV (6%) either way. Those are all in Si, SiGe, SiC or SiO₂, and no other material's, passivant's or step's energy was checked. For SiO₂ on Si(001) (model 3), the HSE06 barrier for holes from Si into amorphous SiO₂, as a mean over its interfaces, is 0.69 eV (15%) under the median of 4 laboratories' measurements. For SiO₂ on Si(001) (model 3), the HSE06 barrier for electrons from the valence edge of Si into amorphous SiO₂, as a mean over its interfaces, is 0.55 eV (13%) under the median of 2 laboratories' measurements. On SiO₂ on Si(001) (model 3): The disorder of so small a cell leaves a built-in field of about 0.5 V/nm in the film, in HSE06, which shifts its levels with depth."}, {"for": ["25%: a dangling bond on Si, backed by two Si and one Ge (a model of the Pb1 centre), with Si₀.₇₅Ge₀.₂₅"], "about": "Plane-wave PAW DFT, with waves that fade out about a cutoff of 510 eV and end at 561, the one k-point (¼, ¼, ¼) and 0.01 eV of Gaussian smearing. A learned potential proposed each route, and r²SCAN and HSE06 each relaxed its ends and its elastic band, unless a member's note says otherwise. The other hybrids are single points on HSE06's path, and the other functionals on r²SCAN's. Each member has its own lowest route, so the partner atoms can differ, as well as what the series changes. A route has a start and an end. Each is this route's own local minimum, with the reactants or the products side by side, and their lowest form can lie well under it. Against 10 measured activation energies of H₂'s reaction with dangling bonds and of the H's loss, with zero-point terms, HSE06 was 0.35 eV off on average (16% of their size). That missed our marks, but beat predicting no change between like cases. The others' mean misses were: HISS 0.36 eV (17%), r²SCAN 0.39 eV (18%). At the Si and Ge of a channel, its barriers counted from H₂ in the gas were on average 0.33 eV too low (21%), and its energies to free an H atom 0.48 eV too high (18%). Some of the measured barriers count from H₂ dissolved in the oxide, which could move that first error by 0.1 eV (6%) either way. Those are all in Si, SiGe, SiC or SiO₂, and no other material's, passivant's or step's energy was checked. On SiO₂ on strained Si₀.₇₅Ge₀.₂₅(001): The disorder of so small a cell leaves a built-in field of about 0.5 V/nm in the film, in HSE06, which shifts its levels with depth. The alloy's order has two planes of pure Si and two of half Ge in turn, which a trend with depth will follow. The three planes beside interface 2 have no Ge."}, {"for": ["50%: a dangling bond on Si, backed by two Si and one Ge (a model of the Pb1 centre), with Si₀.₅Ge₀.₅"], "about": "Plane-wave PAW DFT, with waves that fade out about a cutoff of 510 eV and end at 561, the one k-point (¼, ¼, ¼) and 0.01 eV of Gaussian smearing. A learned potential proposed each route, and r²SCAN and HSE06 each relaxed its ends and its elastic band, unless a member's note says otherwise. The other hybrids are single points on HSE06's path, and the other functionals on r²SCAN's. Each member has its own lowest route, so the partner atoms can differ, as well as what the series changes. A route has a start and an end. Each is this route's own local minimum, with the reactants or the products side by side, and their lowest form can lie well under it. Against 10 measured activation energies of H₂'s reaction with dangling bonds and of the H's loss, with zero-point terms, HSE06 was 0.35 eV off on average (16% of their size). That missed our marks, but beat predicting no change between like cases. The others' mean misses were: HISS 0.36 eV (17%), r²SCAN 0.39 eV (18%). At the Si and Ge of a channel, its barriers counted from H₂ in the gas were on average 0.33 eV too low (21%), and its energies to free an H atom 0.48 eV too high (18%). Some of the measured barriers count from H₂ dissolved in the oxide, which could move that first error by 0.1 eV (6%) either way. Those are all in Si, SiGe, SiC or SiO₂, and no other material's, passivant's or step's energy was checked. For SiO₂ on strained Si₀.₅Ge₀.₅(001), the HSE06 barrier for electrons from Si₀.₅Ge₀.₅ into amorphous SiO₂, as a mean over its interfaces, is 0.70 eV (23%) under one laboratory's measurement. On SiO₂ on strained Si₀.₅Ge₀.₅(001): The disorder of so small a cell leaves a built-in field of about 0.5 V/nm in the film, in HSE06, which shifts its levels with depth."}], "members": [{"member": "0%: a dangling bond on Si, backed by three Si (a model of the Pb1 centre), with Si", "note": "In HSE06 and r²SCAN H209 ends on Si85 alone, and not midway in a bond.", "HSE06": 0.23, "HISS": 0.27, "r²SCAN": 0.23}, {"member": "25%: a dangling bond on Si, backed by two Si and one Ge (a model of the Pb1 centre), with Si₀.₇₅Ge₀.₂₅", "note": "In r²SCAN another route's end, with the products placed otherwise, lies 0.24 eV under this one's, so the barrier from there is that much higher.", "HSE06": 0.32, "HISS": 0.34, "r²SCAN": 0.38}, {"member": "50%: a dangling bond on Si, backed by two Si and one Ge (a model of the Pb1 centre), with Si₀.₅Ge₀.₅", "note": "In HSE06 and r²SCAN H209 ends on Si85 alone, and not midway in a bond.", "HSE06": 0.31, "HISS": 0.38, "r²SCAN": 0.3}], "agreement": {"margin": 0.05, "all methods": {"on_each_member's_sign": {"agree": 3, "disagree": 0}, "on_each_pair's_order": {"agree": 2, "disagree": 0, "too_close_to_tell": 1}}, "HISS against HSE06": {"on_each_member's_sign": {"agree": 3, "disagree": 0}, "on_each_pair's_order": {"agree": 2, "disagree": 0, "too_close_to_tell": 1}, "mean_difference": 0.0433, "mean_absolute_difference_as_percent_of_the_mean_size": 15.1, "mean_absolute_difference_in_changes_between_members_as_percent_of_their_mean_size": 55.6}, "r²SCAN against HSE06": {"on_each_member's_sign": {"agree": 3, "disagree": 0}, "on_each_pair's_order": {"agree": 2, "disagree": 0, "too_close_to_tell": 1}, "mean_difference": 0.0167, "mean_absolute_difference_as_percent_of_the_mean_size": 8.1, "mean_absolute_difference_in_changes_between_members_as_percent_of_their_mean_size": 77.8}}}, {"quantity": "the top's height over the separated reactants, with the site neutral, any molecule in the gas and any carrier at the band edge of the material that each member names, in eV", "methods_and_checks": [{"for": ["0%: a dangling bond on Si, backed by three Si (a model of the Pb1 centre), with Si"], "about": "Plane-wave PAW DFT, with waves that fade out about a cutoff of 510 eV and end at 561, the one k-point (¼, ¼, ¼) and 0.01 eV of Gaussian smearing. A learned potential proposed each route, and r²SCAN and HSE06 each relaxed its ends and its elastic band, unless a member's note says otherwise. The other hybrids are single points on HSE06's path, and the other functionals on r²SCAN's. Each member has its own lowest route, so the partner atoms can differ, as well as what the series changes. A route has a start and an end. Each is this route's own local minimum, with the reactants or the products side by side, and their lowest form can lie well under it. Against 10 measured activation energies of H₂'s reaction with dangling bonds and of the H's loss, with zero-point terms, HSE06 was 0.35 eV off on average (16% of their size). That missed our marks, but beat predicting no change between like cases. The others' mean misses were: HISS 0.36 eV (17%), r²SCAN 0.39 eV (18%). At the Si and Ge of a channel, its barriers counted from H₂ in the gas were on average 0.33 eV too low (21%), and its energies to free an H atom 0.48 eV too high (18%). Some of the measured barriers count from H₂ dissolved in the oxide, which could move that first error by 0.1 eV (6%) either way. Those are all in Si, SiGe, SiC or SiO₂, and no other material's, passivant's or step's energy was checked. For SiO₂ on Si(001) (model 3), the HSE06 barrier for holes from Si into amorphous SiO₂, as a mean over its interfaces, is 0.69 eV (15%) under the median of 4 laboratories' measurements. For SiO₂ on Si(001) (model 3), the HSE06 barrier for electrons from the valence edge of Si into amorphous SiO₂, as a mean over its interfaces, is 0.55 eV (13%) under the median of 2 laboratories' measurements. On SiO₂ on Si(001) (model 3): The disorder of so small a cell leaves a built-in field of about 0.5 V/nm in the film, in HSE06, which shifts its levels with depth."}, {"for": ["25%: a dangling bond on Si, backed by two Si and one Ge (a model of the Pb1 centre), with Si₀.₇₅Ge₀.₂₅"], "about": "Plane-wave PAW DFT, with waves that fade out about a cutoff of 510 eV and end at 561, the one k-point (¼, ¼, ¼) and 0.01 eV of Gaussian smearing. A learned potential proposed each route, and r²SCAN and HSE06 each relaxed its ends and its elastic band, unless a member's note says otherwise. The other hybrids are single points on HSE06's path, and the other functionals on r²SCAN's. Each member has its own lowest route, so the partner atoms can differ, as well as what the series changes. A route has a start and an end. Each is this route's own local minimum, with the reactants or the products side by side, and their lowest form can lie well under it. Against 10 measured activation energies of H₂'s reaction with dangling bonds and of the H's loss, with zero-point terms, HSE06 was 0.35 eV off on average (16% of their size). That missed our marks, but beat predicting no change between like cases. The others' mean misses were: HISS 0.36 eV (17%), r²SCAN 0.39 eV (18%). At the Si and Ge of a channel, its barriers counted from H₂ in the gas were on average 0.33 eV too low (21%), and its energies to free an H atom 0.48 eV too high (18%). Some of the measured barriers count from H₂ dissolved in the oxide, which could move that first error by 0.1 eV (6%) either way. Those are all in Si, SiGe, SiC or SiO₂, and no other material's, passivant's or step's energy was checked. On SiO₂ on strained Si₀.₇₅Ge₀.₂₅(001): The disorder of so small a cell leaves a built-in field of about 0.5 V/nm in the film, in HSE06, which shifts its levels with depth. The alloy's order has two planes of pure Si and two of half Ge in turn, which a trend with depth will follow. The three planes beside interface 2 have no Ge."}, {"for": ["50%: a dangling bond on Si, backed by two Si and one Ge (a model of the Pb1 centre), with Si₀.₅Ge₀.₅"], "about": "Plane-wave PAW DFT, with waves that fade out about a cutoff of 510 eV and end at 561, the one k-point (¼, ¼, ¼) and 0.01 eV of Gaussian smearing. A learned potential proposed each route, and r²SCAN and HSE06 each relaxed its ends and its elastic band, unless a member's note says otherwise. The other hybrids are single points on HSE06's path, and the other functionals on r²SCAN's. Each member has its own lowest route, so the partner atoms can differ, as well as what the series changes. A route has a start and an end. Each is this route's own local minimum, with the reactants or the products side by side, and their lowest form can lie well under it. Against 10 measured activation energies of H₂'s reaction with dangling bonds and of the H's loss, with zero-point terms, HSE06 was 0.35 eV off on average (16% of their size). That missed our marks, but beat predicting no change between like cases. The others' mean misses were: HISS 0.36 eV (17%), r²SCAN 0.39 eV (18%). At the Si and Ge of a channel, its barriers counted from H₂ in the gas were on average 0.33 eV too low (21%), and its energies to free an H atom 0.48 eV too high (18%). Some of the measured barriers count from H₂ dissolved in the oxide, which could move that first error by 0.1 eV (6%) either way. Those are all in Si, SiGe, SiC or SiO₂, and no other material's, passivant's or step's energy was checked. For SiO₂ on strained Si₀.₅Ge₀.₅(001), the HSE06 barrier for electrons from Si₀.₅Ge₀.₅ into amorphous SiO₂, as a mean over its interfaces, is 0.70 eV (23%) under one laboratory's measurement. On SiO₂ on strained Si₀.₅Ge₀.₅(001): The disorder of so small a cell leaves a built-in field of about 0.5 V/nm in the film, in HSE06, which shifts its levels with depth."}], "members": [{"member": "0%: a dangling bond on Si, backed by three Si (a model of the Pb1 centre), with Si", "note": "In HSE06 and r²SCAN H209 ends on Si85 alone, and not midway in a bond.", "HSE06": 2.46, "HISS": 2.66, "r²SCAN": 2.49}, {"member": "25%: a dangling bond on Si, backed by two Si and one Ge (a model of the Pb1 centre), with Si₀.₇₅Ge₀.₂₅", "note": "In r²SCAN another route's end, with the products placed otherwise, lies 0.24 eV under this one's, so the barrier from there is that much higher.", "HSE06": 2.87, "HISS": 3.13, "r²SCAN": 2.84}, {"member": "50%: a dangling bond on Si, backed by two Si and one Ge (a model of the Pb1 centre), with Si₀.₅Ge₀.₅", "note": "In HSE06 and r²SCAN H209 ends on Si85 alone, and not midway in a bond.", "HSE06": 2.38, "HISS": 2.59, "r²SCAN": 2.37}], "agreement": {"margin": 0.05, "all methods": {"on_each_member's_sign": {"agree": 3, "disagree": 0}, "on_each_pair's_order": {"agree": 3, "disagree": 0}}, "HISS against HSE06": {"on_each_member's_sign": {"agree": 3, "disagree": 0}, "on_each_pair's_order": {"agree": 3, "disagree": 0}, "mean_difference": 0.223, "mean_absolute_difference_as_percent_of_the_mean_size": 8.7, "mean_absolute_difference_in_changes_between_members_as_percent_of_their_mean_size": 12.2}, "r²SCAN against HSE06": {"on_each_member's_sign": {"agree": 3, "disagree": 0}, "on_each_pair's_order": {"agree": 3, "disagree": 0}, "mean_difference": -0.00333, "mean_absolute_difference_as_percent_of_the_mean_size": 0.9, "mean_absolute_difference_in_changes_between_members_as_percent_of_their_mean_size": 12.2}}}]}